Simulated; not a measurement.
{"formula": "AgHgNiF6", "space_group": "C2/c", "property": "refractive index and optical absorption", "method": {"name": "r²SCAN+U by independent particles, moved to HSE06's gap, without excitons, local fields, phonons or spin–orbit coupling", "program": "dft", "known_error": "We have no test on magnets, and in our tests on 54 other crystals with direct gaps over 1.2 eV, it missed the refractive index measured below the gap by 3% on average."}, "notes": ["The onsets share the error of HSE06's gap. In our tests on 44 magnetic insulators of 3d metals, HSE06 missed the measured gap, mostly an edge of absorption, by 0.7 eV on average, and was usually too wide.", "The remaining notes are on the crystal's structure and ground state.", "r²SCAN+U can choose the wrong magnetic order, or give one to a crystal that really has none."], "caution": "Some of these results are doubtful; see the notes after them.", "structure": {"cell": {"a": 5.383, "b": 10.283, "c": 9.017, "beta": 90.42}, "sites": [["Ag", "4a", 0, 0, 0], ["Hg", "4e", 0, 0.3223, 0.25], ["Ni", "4e", 0, 0.6494, 0.25], ["F", "8f", 0.1559, 0.2057, 0.6369], ["F", "8f", 0.1768, 0.487, 0.6348], ["F", "8f", 0.2036, 0.1445, 0.1161]], "relaxed_in": "r²SCAN+U (U = 2.4 eV on Ni)", "starting_structure": "a calculated one from the Alexandria database"}, "values": {"refractive_index_at_long_wavelengths": 1.83, "electronic_permittivity": 3.34, "refractive_index_at_589_nm": 2.02, "refractive_index_at_589_nm_by_polarisation": {"along b": 1.88, "nearly perpendicular to the ab plane": 1.96, "at 6° from a": 2.2}, "birefringence_at_long_wavelengths": 0.168, "birefringence_at_589_nm": 0.313, "abbe_number": null, "onset_of_direct_absorption_at_1_per_μm_eV": 2.34, "onset_above_band_gap_eV": 0.09, "onset_of_direct_absorption_at_10_per_μm_eV": 2.65, "direct_absorption_at_589_nm_per_μm": 0, "efficiency_of_an_ideal_solar_cell_0.5_μm_thick_by_direct_absorption_percent": 14.7}, "ground_state": {"method": "r²SCAN+U", "program": "dft", "energy_above_hull_meV_per_atom": 55, "magnetic_order": "antiferromagnetic", "kind_of_order_is_decided_in_this_method": false}, "notes_on_the_results": {"notes": ["Every transition is moved up by 1.26 eV, which makes the least direct gap 2.29 eV, as in HSE06. The band gap in HSE06 is 2.25 eV, and without phonons nothing is absorbed between the two.", "The transition across r²SCAN+U's least direct gap is forbidden or nearly so: its Kane energy 2|p|²/m is under 0.01 eV. No transition at that point up to 3.0 eV higher has a mean Kane energy of 1 eV.", "Some polarisation reaches 1 per μm at 2.32 eV, and at 2.40 eV all of them do, a spread of 0.08 eV. The first polarisation lies at 11° from a and the last along b, 90° apart.", "Up to 9 eV, the mean ε₂, smoothed by 0.1 eV, has peaks of 3.3 at 3.0 eV and 1.5 at 5.7 eV.", "The mean index rises by 0.3081 from 656 to 486 nm, for an Abbe number of 3.3, which doesn't count, since the crystal absorbs at or near those wavelengths.", "Sunlight (AM1.5G) offers 9.8 mA/cm² above the band gap of 2.25 eV, of which a film 500 nm thick on a mirror, with no reflection at its front, absorbs 8.2. With only the radiative loss of a perfect absorber with that gap, a film's efficiency would be 14.7%. That is as uncertain as the absorption near the edge.", "The shift exceeds the gap that it corrects, so the strength of the absorption near the edge is uncertain. Where that absorption is strong, the index is uncertain too, even at long wavelengths. In a magnet one shift for all transitions is crude, and those within an ion's own shell, which colour many such crystals, are missing. If p, d or f levels of Hg form a band edge, spin–orbit coupling mixes them, which can brighten a weak or forbidden transition, though not one that parity forbids, and can shrink the spread between polarisations.", "The remaining notes are on the crystal's structure and ground state.", "The crystal's relaxation began in space group P-31c with 18 atoms in the primitive cell, and didn't keep that symmetry.", "The magnetic order is undecided, since the lowest states are too close to rank with confidence.", "The gap depends on the order: in r²SCAN+U and on the same k-points, another state, with a net moment of 1.0 μB per formula unit, has a gap that is 0.09 eV narrower.", "The crystal has moments on Ag, which has no U, and in our tests on such compounds the gap in r²SCAN+U was typically a third of HSE06's."]}, "run_times": {"this_property": ["HSE06 single point with band energies (36 atoms, 16 k-points, bands at 7 k-points, spin-polarised): 91 s on 32 vCPUs (Intel Xeon).", "r²SCAN+U single point with independent-particle optics (36 atoms, 84 k-points, 325 bands, k·p interpolation between the k-points, spin-polarised): 4.9 min on 16 vCPUs (Intel Xeon).", "r²SCAN+U single point with independent-particle optics (36 atoms, 84 k-points, 1 k-point for the optics, 66 empty bands, spin-polarised): 4.6 min on 16 vCPUs (Intel Xeon).", "Together these used 3.4 vCPU-hours."]}}